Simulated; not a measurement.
{"formula": "Ba2Pd3InSn4", "space_group": "P-4m2", "property": "Mössbauer parameters", "of": {"nucleus": "119Sn"}, "method": {"name": "r²SCAN", "program": "dft", "known_error": "In our tests its isomer shifts missed 27 measured ones by 0.12 mm/s on average, and its splittings were typically a quarter off, and too large for tin(II)."}, "notes": ["The parameters are for atoms at rest. Velocities are for the γ ray of 23.87 keV. The splitting has the sign of eQVzz, for the excited level's tabulated quadrupole moment Q of −132 mb (Stone, IAEA, INDC(NDS)-0833, 2021). A site's number counts its element's sites in the structure's order.", "The isomer shift is against CaSnO₃ or SnO₂, from the density at the nucleus by a straight line that is fitted to the measured shifts of 27 sites. How well it ranks similar crystals hasn't been tested.", "Spin–orbit coupling is left out, which can move the gradients at and beside In and Sn. In our tests it moved some heavy elements' by next to nothing, and Bi's in Bi₂Se₃ by over half."], "structure": {"cell": {"a": 4.727, "c": 11.433}, "sites": [["Ba", "2g", 0, 0.5, 0.2542], ["Pd", "1a", 0, 0, 0], ["Pd", "2g", 0, 0.5, 0.6202], ["In", "1b", 0.5, 0.5, 0], ["Sn", "1c", 0.5, 0.5, 0.5], ["Sn", "1d", 0, 0, 0.5], ["Sn", "2g", 0, 0.5, 0.8573]], "relaxed_in": "r²SCAN", "starting_structure": "a calculated one from the Alexandria database"}, "values": {"sites": {"Sn1": {"isomer_shift_mm_per_s": 1.95, "quadrupole_splitting_mm_per_s": 1.14, "Vzz_1e21_V_per_m2": -13.8, "asymmetry": 0, "Vzz_axis": "along c"}, "Sn2": {"isomer_shift_mm_per_s": 1.96, "quadrupole_splitting_mm_per_s": 0.92, "Vzz_1e21_V_per_m2": -11.1, "asymmetry": 0, "Vzz_axis": "along c"}, "Sn3": {"isomer_shift_mm_per_s": 2.0, "quadrupole_splitting_mm_per_s": -0.15, "Vzz_1e21_V_per_m2": 1.7, "asymmetry": 0.63, "Vzz_axis": "at right angles to c"}}, "mean_isomer_shift_mm_per_s": 1.98}, "ground_state": {"method": "r²SCAN", "program": "dft", "energy_above_hull_meV_per_atom": 24, "magnetic_order": "none"}, "notes_on_the_results": {"notes": ["At Sn3, a coarser mesh of k-points changes the quadrupole splitting by 0.02 mm/s.", "By Löwdin's projections, Sn1's valence shell holds 1.40 s and 2.65 p electrons, of which the p orbital along the axis of Vzz holds 1.00 electrons, and the two across it 0.82 each on average; Sn2's valence shell holds 1.41 s and 2.66 p electrons, of which the p orbital along the axis of Vzz holds 0.99 electrons, and the two across it 0.84 each on average; Sn3's valence shell holds 1.33 s and 2.76 p electrons, of which the p orbital along the axis of Vzz holds 0.88 electrons, and the two across it 0.94 each on average. These counts move charge from anions to cations, so they compare only between sites with like neighbours, and to about 0.03 electron. In our tests an imbalance of under 0.2 electron followed the gradient poorly. In a few test crystals an s electron was worth about +3.6 mm/s of shift, and a p electron −0.4."]}, "run_times": {"this_property": ["r²SCAN single point with electric field gradients, 2 runs (10 atoms): 17 s (726 k-points) and 24 s (1,440 k-points) on 16 vCPUs (AMD EPYC).", "r²SCAN single point (10 atoms, 384 k-points): 46 s on 4 vCPUs (AMD EPYC).", "Together these used 14 vCPU-minutes."]}}